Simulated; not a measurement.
{"formula": "K2EuGeSe5", "space_group": "P2_1/c", "property": "the gap and the moments in a hybrid functional", "method": {"name": "a hybrid functional, starting from the crystal as relaxed in r²SCAN+rVV10", "program": "our DFT code", "settings": {"hybrid": "r2SCANh"}, "run_in": "r²SCANh", "as_run": ["Our DFT code calculated the crystal as relaxed in r²SCAN+rVV10, with no atom moved and in its magnetic order, in r²SCANh, which has 10% exact exchange at every range, with the rest of exchange and correlation from r²SCAN."], "in_general": "Bands and any moments are made self-consistent in the hybrid from the ground state's magnetic order, with atoms held and without spin–orbit coupling. The less a crystal screens, the more exact exchange it needs. In our tests against 125 nonmagnetic solids' measured gaps, HSE06 was mostly nearer where PBE0 gave under 5 eV, which averaged 0.5 too wide. PBE0 was nearer above. Beyond 6.5 eV both fell short. Our DFT code gives the levels and the moments, and our own scripts find the band edges among them.", "caveats": ["With divalent europium a hybrid's gap can depend on the code. In HSE06, on the same structures of 18 such crystals, VASP's gap was 6 to about 75% narrower than that of our DFT code, with a median of 13%. The difference was mostly about 0.2 eV, so it matters most in narrow gaps. Our DFT code is probably nearer to HSE06's own result, since its all-electron and PAW gaps agreed within 3% in three such crystals, though no independent code has confirmed that."]}, "notes": ["Our DFT code calculated the crystal as relaxed in r²SCAN+rVV10, with no atom moved and in its magnetic order, in r²SCANh, which has 10% exact exchange at every range, with the rest of exchange and correlation from r²SCAN."], "structure": {"cell": {"a": 11.747, "b": 9.885, "c": 8.801, "beta": 90.51}, "sites": [["K", "4e", 0.0417, 0.2042, 0.0223], ["K", "4e", 0.1985, 0.5496, 0.8705], ["Eu", "4e", 0.4844, 0.2283, 0.1029], ["Ge", "4e", 0.2525, 0.0175, 0.7985], ["Se", "4e", 0.0687, 0.5123, 0.1979], ["Se", "4e", 0.2531, 0.6425, 0.5037], ["Se", "4e", 0.2894, 0.2425, 0.8662], ["Se", "4e", 0.4066, 0.537, 0.1355], ["Se", "4e", 0.4181, 0.5649, 0.67]], "relaxed_in": "r²SCAN+rVV10", "starting_structure": "a measured one from the Crystallography Open Database"}, "values": {"band_gap_by_r²SCANh_in_eV": 1.07}, "notes_on_the_results": {"notes": ["Band gap (r²SCANh): 1.07 eV, direct, at a point near k = (0.19, 0, 0.29). Both edges belong to the majority spin. The valence bands are as high at the zone-boundary point k = (0, 0.5, 0), to within 0.01 eV. r²SCAN+rVV10's own gap is 0.28 eV, and direct. Here k is in the reciprocal axes of the conventional cell. With divalent europium this gap depends on the code: VASP's is usually narrower than our DFT code's.", "Moments in r²SCANh: Eu 6.89 (6.82 before) μB, with a net moment of 7.00 μB per formula unit."]}, "run_times": {"this_calculation": ["Our DFT code, r²SCANh single point (36 atoms, 4 k-points, spin-polarised): 72 s on 32 vCPUs (AMD EPYC).", "Our DFT code, r²SCANh single point with band energies, 3 runs (36 atoms, 4 k-points, spin-polarised): from 3.0 min (bands at 11 k-points) to 5.5 min (bands at 7 k-points) on 32 vCPUs (AMD EPYC), summing to 11 min.", "Together these used 6.8 vCPU-hours."]}}